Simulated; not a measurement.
{"formula": "HfTaMn2Ir2Al2", "space_group": "P-4m2", "property": "plasma frequency and Fermi velocity", "method": {"name": "r²SCAN", "program": "The DFT code and BoltzTraP2 26.3.1", "known_error": "In our tests on 28 metals, its plasma frequencies missed the measured ones by 13% in the median and were mostly too high, most of all in the magnets Fe and FeSn, at 1.7 and 2.6 times the measured."}, "notes": ["BoltzTraP2 interpolated the bands from 389 irreducible k-points. The sums over the Fermi surface are at 300 K, without spin–orbit coupling, averaged over magnetic domains. The plasma frequency is Drude's, unscreened. All electrons are taken to have one mean free path λ, which isn't calculated. Correlations that make electrons heavier are left out.", "These are the figures of the magnetic order that is given, and can change much with that order.", "The remaining notes are on the crystal's structure and ground state.", "r²SCAN can give a metal moments that are too large, or that the real one lacks, and can choose the wrong order."], "caution": "The crystal's structure or ground state is in some doubt; see the notes after the results.", "structure": {"cell": {"a": 4.418, "c": 6.269}, "sites": [["Hf", "1a", 0, 0, 0], ["Ta", "1c", 0.5, 0.5, 0.5], ["Mn", "2g", 0, 0.5, 0.2566], ["Ir", "2g", 0, 0.5, 0.7423], ["Al", "1b", 0.5, 0.5, 0], ["Al", "1d", 0, 0, 0.5]], "relaxed_in": "r²SCAN", "starting_structure": "a calculated one from the Open Quantum Materials Database"}, "values": {"plasma_frequency_eV": 2.13, "rms_fermi_velocity_1e5_m_per_s": 2.29, "resistivity_times_mean_free_path_1e-16_ohm_m2": 26.3, "lowest_plasma_frequency_eV": 2.01, "highest_plasma_frequency_eV": 2.19, "resistivity_times_mean_free_path_along_best_axis_1e-16_ohm_m2": 25.7, "resistivity_times_mean_free_path_along_worst_axis_1e-16_ohm_m2": 27.4}, "ground_state": {"method": "r²SCAN", "program": "dft", "energy_above_hull_meV_per_atom": 64, "magnetic_order": "antiferromagnetic"}, "notes_on_the_results": {"notes": ["The plasma frequency is 2.19 eV in the ab plane and 2.01 along c, with a root mean square of 2.13. On their own k-mesh, these sums have 0.50 states per eV and atom at the Fermi level.", "The resistivity times λ is 25.7 × 10⁻¹⁶ Ω m² in the ab plane and 27.4 along c, with a harmonic mean of 26.3.", "The remaining notes are on the crystal's structure and ground state.", "In its magnetic order, a distortion strains the crystal by up to 0.4%, which is averaged out in the structure that is given."]}, "run_times": {"this_property": ["r²SCAN single point with band energies, 5 runs (16 atoms, 360 k-points, spin-polarised): from 67 s (bands at 66 k-points) to 2.1 min (bands at 320 k-points) on 16 vCPUs, summing to 8.4 min.", "BoltzTraP2, band interpolation and Boltzmann transport, 3 runs (16 atoms): from 4 s (12 bands, 66 irreducible k-points) to 7 s (16 bands, 389 irreducible k-points) on 4 vCPUs (AMD EPYC), summing to 16 s.", "Together these used 2.3 vCPU-hours."]}}